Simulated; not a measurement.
{"formula": "Tl5AcSe4", "space_group": "C2/m", "property": "effective masses", "method": {"name": "r²SCAN+rVV10 without spin–orbit coupling or phonons, as the bare bands' conductivity masses, averaged over each edge's carriers at 300 K", "program": "The DFT code and BoltzTraP2 26.3.1", "known_error": "In our tests against HSE06 with spin–orbit coupling, r²SCAN's mean masses were 8% off for the electrons of 12 semiconductors and 13% off for the holes of nine, which were mostly too light."}, "notes": ["A carrier's mass is the harmonic mean over directions.", "The distance to the next band is the least at one k-point, among the states within 0.1 eV of the edge.", "Spin–orbit coupling on its heavy atoms can change the masses markedly.", "Coordinates of k are in the reciprocal axes of the conventional cell.", "The remaining notes are on the crystal's structure and ground state.", "Without spin–orbit coupling, a narrow gap in r²SCAN+rVV10 of a compound of Sb, Te, Hg or Tl can be too wide as well as too narrow.", "With spin–orbit coupling a gap in r²SCAN+rVV10 is usually too narrow, so it needn't be nearer the real one than the gap without."], "values": {"electron_mass_mₑ": 0.33, "electron_masses_by_direction_mₑ": {"along b": 0.25, "at 17° from the normal to the ab plane": 0.28, "at 17° from a": 0.6}, "electron_density_of_states_mass_mₑ": 1.0, "effective_density_of_conduction_states_at_300_K_per_cm3": 2.6e+19, "conduction_bottom_at": "near k = (0.74, 0.41, −0.21)", "distance_to_the_next_conduction_band_eV": 0.93, "hole_mass_mₑ": 0.41, "hole_masses_by_direction_mₑ": {"along b": 0.24, "at 7° from the normal to the ab plane": 0.33, "at 7° from a": 5.3}, "hole_density_of_states_mass_mₑ": 0.68, "effective_density_of_valence_states_at_300_K_per_cm3": 1.4e+19, "valence_top_at": "zone-boundary point k = (1, 0, −0.5)", "distance_to_the_next_valence_band_eV": 0.27}, "structure": {"cell": {"a": 19.107, "b": 4.499, "c": 8.506, "beta": 118.01}, "sites": [["Tl", "2a", 0, 0, 0], ["Tl", "4i", 0.2859, 0, 0.1793], ["Tl", "4i", 0.3523, 0, 0.7155], ["Ac", "2c", 0, 0, 0.5], ["Se", "4i", 0.1687, 0, 0.5434], ["Se", "4i", 0.4478, 0, 0.2149]], "relaxed_in": "r²SCAN+rVV10", "starting_structure": "a calculated one from the Alexandria database"}, "ground_state": {"method": "r²SCAN+rVV10", "program": "dft", "energy_above_hull_meV_per_atom": 31, "magnetic_order": "none"}, "run_times": {"this_property": ["r²SCAN+rVV10 single point with band energies, 6 runs (10 atoms, 80 k-points): from 26 s (bands at 50 k-points) to 64 s (bands at 320 k-points) on 16 vCPUs (Intel Xeon), summing to 4.8 min.", "r²SCAN+rVV10 single point with band energies (10 atoms, 80 k-points, bands at 1 k-point): 55 s on 4 vCPUs (Intel Xeon).", "BoltzTraP2, band interpolation and Boltzmann transport (10 atoms, 3 bands, 801 irreducible k-points): 19 s on 4 vCPUs (Intel Xeon).", "Together these used 82 vCPU-minutes."]}}